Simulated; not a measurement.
{"formula": "K2Si2O5", "space_group": "Cc", "property": "relaxed structure and formation energy", "method": {"name": "r²SCAN", "program": "dft", "known_error": "On oxides and halides in our tests, it missed measured formation enthalpies by 0.07 eV per atom and volumes by 1% on average. Its competing phases and elements may have used any of our builds. Put on one zero, their energies agreed within 0.13 meV per atom in nine of ten, but about one magnetic run in fifty ended in another state."}, "notes": ["A learned potential took the relaxation's first steps, and DFT finished it. No distortion of lower symmetry was looked for, except any that an order of spins or orbitals brings, so the crystal may be unstable against one.", "The hull is built from a list of measured and predicted phases of these elements, in the same method. Most of those were relaxed by a learned potential and then loosely by DFT, which in a few left the potential's cell as it was.", "A label such as K1 counts that element's sites, in the structure's order.", "The formation energy is relative to bcc K, diamond Si and O₂ molecules.", "The gap in r²SCAN is typically 20 to 30% too narrow, by our tests."], "caution": "Some of these results are doubtful; see the notes after them.", "values": {"formation_energy_eV_per_atom": -2.735, "energy_above_hull_meV_per_atom": 0, "cohesive_energy_eV_per_atom": 5.54, "band_gap_eV": 5.09, "gap_is_direct": true, "least_direct_gap_eV": 5.09, "density_g_per_cm3": 2.58, "volume_Å3_per_atom": 15.32, "magnetic_order": "none", "dimensions_of_bonding": 3, "is_polar": true, "nearest_neighbours_Å": {"Si–O": 1.56, "K–O": 2.58}, "neighbours": {"K1": "7 O at 2.62 to 3.16 Å [4 more O at 3.69 to 3.77 Å]", "K2": "6 O at 2.58 to 2.76 Å [KO₆ octahedron, angles 82 to 103°]", "K3": "6 O at 2.67 to 3.15 Å and 1 K at 3.16 Å [1 more O at 3.52 Å]", "K4": "8 O at 2.71 to 3.16 Å [1 more O at 3.41 Å]", "K5": "7 O at 2.68 to 3.25 Å [1 more O at 3.43 Å]", "K6": "9 O at 2.67 to 3.37 Å [2 more O at 3.74 to 3.84 Å]", "Si1, Si2, Si3, Si4, Si5 and Si6": "4 O at 1.56 to 1.66 Å [SiO₄ tetrahedron, angles 100 to 118°]", "O1, O6, O7, O8, O9 and O11": "2 Si at 1.65 to 1.66 Å (133 to 147° apart) and 2 K at 2.84 to 3.17 Å", "O2, O4, O12, O13 and O15": "1 Si at 1.57 Å and 4 K at 2.62 to 2.87 Å", "O3": "1 Si at 1.56 Å and 3 K (1 at 2.58, 1 at 2.62 and 1 at 2.71 Å)", "O5": "2 Si at 1.63 and 1.64 Å (165° apart) and 2 K at 2.85 and 3.37 Å", "O10 and O14": "2 Si at 1.65 to 1.66 Å (141 to 142° apart) and 3 K at 2.97 to 3.25 Å"}, "shortest_distances_of_other_pairs_Å": {"Si–Si": 3.05, "K–Si": 3.37}, "lowest_mixture_of_other_formulas": [{"formula": "K2Si4O9", "space_group": "P6_3/m", "share_of_atoms": 0.556, "formation_energy_eV_per_atom": -2.862, "structure_is_from": "the Materials Project"}, {"formula": "K2SiO3", "space_group": "Cmce", "share_of_atoms": 0.444, "formation_energy_eV_per_atom": -2.538, "structure_is_by_analogy": true}], "energy_above_that_mixture_meV_per_atom": -17}, "measured": ["Measured at 150 K: a = 16.322 Å, b = 11.243 Å, c = 9.919 Å and β = 115.97° (Acta Crystallographica B, 1998; COD 2003026). The relaxed volume is 1.1% larger. In the measured cell, the relaxed fractional coordinates put every atom within 0.10 Å of its measured place.", "Measured on K2Si2O5 (phase not stated): density 2.456 g/cm³ (298 K).", "Measured: formation enthalpy -2508.7 kJ/mol (monoclinic, 298 K).", "Measured: formation enthalpy -2508.7 kJ/mol, or -2.889 eV/atom (monoclinic, 298 K).", "Measured: volume 15.15 Å³/atom (150 K, diffraction)."], "structure": {"cell": {"a": 16.445, "b": 11.258, "c": 9.958, "beta": 116.19}, "sites": [["K", "4a", 0, 0.015, 0], ["K", "4a", 0.0221, 0.2366, 0.7626], ["K", "4a", 0.0611, 0.4768, 0.9441], ["K", "4a", 0.1587, 0.2236, 0.6012], ["K", "4a", 0.3106, 0.2318, -0.0035], ["K", "4a", 0.363, 0.2413, 0.4082], ["Si", "4a", 0.1046, 0.2713, 0.2158], ["Si", "4a", 0.2007, 0.0269, 0.3541], ["Si", "4a", 0.2205, 0.4839, 0.8026], ["Si", "4a", 0.3284, 0.0175, 0.7001], ["Si", "4a", 0.3416, 0.4823, 0.6433], ["Si", "4a", 0.446, 0.2525, 0.8028], ["O", "4a", 0.0404, 0.298, 0.3023], ["O", "4a", 0.047, 0.2432, 0.0455], ["O", "4a", 0.1199, 0.058, 0.7625], ["O", "4a", 0.1614, 0.3804, 0.8191], ["O", "4a", 0.1658, 0.3915, 0.2402], ["O", "4a", 0.1791, 0.1705, 0.3202], ["O", "4a", 0.2374, 0.015, 0.5372], ["O", "4a", 0.2557, 0.4411, 0.677], ["O", "4a", 0.2907, 0.0039, 0.828], ["O", "4a", 0.3086, 0.4815, 0.4605], ["O", "4a", 0.3647, 0.1558, 0.7126], ["O", "4a", 0.3818, 0.3959, 0.22], ["O", "4a", 0.4004, 0.0818, 0.2235], ["O", "4a", 0.4155, 0.3716, 0.6954], ["O", "4a", 0.4641, 0.2762, 0.9689]], "relaxed_in": "r²SCAN", "before_relaxation": {"source": "a measured one from the Crystallography Open Database", "space_group": "Cc", "cell": {"a": 16.322, "b": 11.243, "c": 9.919, "beta": 115.97}, "sites": [["K", "4a", 0, 0.0149, 0], ["K", "4a", 0.0161, 0.2396, 0.7638], ["K", "4a", 0.0547, 0.4792, 0.95], ["K", "4a", 0.1553, 0.2254, 0.6055], ["K", "4a", 0.3037, 0.2333, 0.0013], ["K", "4a", 0.3578, 0.2432, 0.4129], ["Si", "4a", 0.1009, 0.27, 0.2184], ["Si", "4a", 0.1951, 0.0246, 0.3571], ["Si", "4a", 0.2157, 0.486, 0.8062], ["Si", "4a", 0.3231, 0.0186, 0.7031], ["Si", "4a", 0.3374, 0.4822, 0.6475], ["Si", "4a", 0.4413, 0.2522, 0.8048], ["O", "4a", 0.0373, 0.2969, 0.3052], ["O", "4a", 0.0428, 0.2431, 0.0485], ["O", "4a", 0.1147, 0.0592, 0.7687], ["O", "4a", 0.1551, 0.384, 0.8209], ["O", "4a", 0.1637, 0.3885, 0.2445], ["O", "4a", 0.1739, 0.1672, 0.3204], ["O", "4a", 0.2318, 0.0157, 0.5409], ["O", "4a", 0.2513, 0.4411, 0.6821], ["O", "4a", 0.2847, 0.0087, 0.8315], ["O", "4a", 0.3049, 0.4824, 0.4651], ["O", "4a", 0.3608, 0.1557, 0.713], ["O", "4a", 0.3781, 0.3965, 0.2247], ["O", "4a", 0.3949, 0.0816, 0.2278], ["O", "4a", 0.411, 0.3718, 0.6987], ["O", "4a", 0.4587, 0.2742, 0.9705]]}}, "notes_on_the_results": {"notes": ["Through its 4 O, each Si shares corners with 3 Si (Si–O–Si 133 to 165°). That count leaves out K.", "The K₂SiO₃ in the mixture lies 5 meV per atom below a measured form, which is in space group P2_1/c (COD 1530995).", "Another structure of this formula, one built by analogy with a form of Cs₂Si₂O₅, in space group P2_1/c, lies 4 meV per atom below the crystal, which counts as a tie, and its volume is about 5% larger.", "The relaxed crystal is itself among the listed phases, one from the Materials Project, and the Materials Project or the COD lists a sample in its space group.", "No moments survive from a start with parallel spins.", "The band gap is direct, at Γ."]}, "run_times": {"relaxation_and_ground_state": ["The learned potential PET-MAD, first guess at the structure, which DFT may not use (54 atoms): 21 s on 4 vCPUs (AMD EPYC).", "r²SCAN single point, 2 runs (54 atoms): 43 s (12 k-points, spin-polarised) and 60 s (48 k-points) on 4 vCPUs (AMD EPYC).", "r²SCAN relaxation (54 atoms, 12 k-points, 6 steps): 76 s on 4 vCPUs (Intel Xeon 6975P-C).", "r²SCAN single point with band energies, 2 runs (54 atoms, 12 k-points): 17 s (bands at 5 k-points) and 2.9 min (bands at 58 k-points) on 16 vCPUs.", "Together these used 64 vCPU-minutes."]}}